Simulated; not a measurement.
{"formula": "Ba2Ag5Al5", "space_group": "Amm2", "property": "optical response and colour of a metal", "method": {"name": "r²SCAN", "program": "dft", "known_error": "In our tests on 21 metals, its reflectance near 633 nm missed the measured one by 4 percentage points in the median, but by 19 to 28 in copper, TiN and AuAl₂, and in an earlier test by 38 in VN."}, "notes": ["The spectrum is that of independent particles, without local fields or spin–orbit coupling. The free electrons' damping isn't calculated, but taken as 0.1 eV. The transitions between bands are smeared by 0.1 eV, and their lifetimes, which would smooth peaks and dips, are left out.", "A reflectance is a flat surface's at normal incidence, and the colour is that of its mirror reflection in daylight. They and ε are means over polarisations. The film is free-standing and has that mean ε, and the sunlight is AM1.5G. The sphere is far smaller than the wavelength, and a value for a range is a mean over photon energy.", "r²SCAN puts the filled d bands of Ag too high, so any transitions from them begin too low, in a true metal by some tenths of an eV.", "The lowest plasmon is taken as the first energy at which ε₁ rises through zero with an ε₂ under 2, or under 5 if that zero is sharp. The strongest peak of energy loss can lie far higher. Over 8 eV ε₁ often grazes zero, so the plasmon can be many eV wide, and another zero could have counted. Its energy hasn't been tested against measurement."], "values": {"unscreened_plasma_energy_of_free_electrons_eV": 2.76, "least_unscreened_plasma_energy_over_polarisations_eV": 2.61, "polarisation_of_plasmon_and_onset": "none, as they are those of the mean ε", "lowest_plasmon_eV": 10.36, "interband_onset_eV": null, "reflectance_percent": {"450 nm": 57, "550 nm": 56, "633 nm": 59, "650 nm": 59}, "permittivity_at_633_nm": {"ε1": -2.9, "ε2": 24}, "interband_ε2": {"0.5 eV": 70, "0.75 eV": 43, "1 eV": 27, "1.25 eV": 26, "1.5 eV": 27, "2 eV": 23, "3 eV": 13, "5 eV": 4.6}, "plasmonic_quality_−ε1/ε2_at_633_nm": 0.12, "colour_CIELAB": {"L*": 80, "a*": 1, "b*": 0, "C*": 1}, "sunlight_absorbed_by_an_opaque_piece_percent": 42, "daylight_through_a_10_nm_film_percent": 22, "width_of_hyperbolic_range_eV": 0.0, "absorption_of_a_small_sphere_in_water_um2_per_um3": {"400 to 700 nm": 15, "700 to 1350 nm": 5.0}, "mean_interband_ε2_from_800_to_2500_nm": 35}, "structure": {"cell": {"a": 5.503, "b": 11.073, "c": 8.714}, "sites": [["Ba", "2a", 0, 0, 0], ["Ba", "2b", 0.5, 0, 0.3419], ["Ag", "2a", 0, 0, 0.6041], ["Ag", "4d", 0, 0.2, 0.3848], ["Ag", "4e", 0.5, 0.1917, 0.9337], ["Al", "2b", 0.5, 0, 0.7456], ["Al", "8f", 0.2502, 0.2045, 0.6573]], "relaxed_in": "r²SCAN", "starting_structure": "a calculated one from the Materials Project"}, "ground_state": {"method": "r²SCAN", "program": "dft", "energy_above_hull_meV_per_atom": 0, "magnetic_order": "none"}, "notes_on_the_results": {"notes": ["The free electrons' plasma energy is 2.76 eV (2.8 along a, 2.6 along b and 2.8 along c). The mean ε₁ first rises through zero at 0.30 eV, but with an ε₂ of 97 that is too damped to count as a plasmon. The lowest zero that is sharp, or has little loss, is the plasmon at 10.36 eV.", "The mean ε₂ of the transitions between bands is already over 1 at 0.3 eV, the lowest energy that is looked at, so no onset is given. A clear window, in which it stays under 1 just above the plasmon, is looked for only where the plasmon lies under 5 eV.", "At 633 nm, depending on the polarisation, it reflects 64% along a, 58% along b and 55% along c, a contrast of 9 points.", "The absorption of a small sphere of it in water has no strong, clear peak between 0.5 and 5 eV, but rises to 116 μm² per μm³ by 5 eV. The sphere's plasmon needs ε₁ near −3.5 and a small ε₂.", "From 2.09 eV to 2.31 eV, ε₁ is negative for one polarisation and positive for another, and that is the widest of several such stretches. But to count as hyperbolic it has to be larger in size than ε₂ in both, and no such range is 0.05 eV wide. Within that stretch it comes nearest at 2.20 eV, where ε is −7.1 + 22i along a, −4.3 + 19i along b and 0.61 + 17i along c."]}, "run_times": {"this_property": ["r²SCAN single point with independent-particle optics (12 atoms, 216 k-points, 151 bands, k·p interpolation between the k-points): 2.5 min on 4 vCPUs (AMD EPYC)."]}}